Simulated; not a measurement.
{"step": "Co(tmeda)Cl2* + H* → Co(tmeda)Cl* + HCl*", "abbreviations": {"tmeda": "tetramethylethylenediamine, C6H16N2"}, "face": "CoSi₂(111)", "about": "Part of a network of reactions for the thermal atomic layer deposition of CoSi2 on itself. The slab was cut from the crystal at rev-vdW-DF2's lattice (a = 5.349 Å), and is 10.7 Å thick, with its lowest 50% of atoms held and Si outermost. In rev-vdW-DF2 it had the lowest surface energy of 18 endings of 9 low-index faces that aren't polar, each in its smallest cell, at chemical potentials midway between those of the film's equilibria with its two neighbouring solids. In rev-vdW-DF2's tests of this slab with Cl, CO and an adatom, a finer k-mesh than the energies' moved an energy of adsorption by up to 0.02 eV (1.6%), a wider cell (where the site was the same) by 0.01 eV (1.2%), and more held layers by 0.09 eV (7.5%), where the percentages are of those energies' mean size.", "method": "Plane-wave PAW DFT in our DFT code. rev-vdW-DF2 made the structures and vibrations, from starts that learned potentials proposed, and r²SCAN+rVV10, optB88-vdW and RPBE are single points on those structures. optB88-vdW is close kin to rev-vdW-DF2, so their agreement shows little, and RPBE has no dispersion, so it binds large fragments too weakly. A star marks what is adsorbed. Each fragment is alone in its cell on a clean face, where a film that grows is crowded and rough. Energies are electronic, with no zero-point energy unless they say so. The slab is Co48Si96, with its lowest 72 atoms held, in a cell of 1.49 nm² by 30 Å, with a dipole correction. Its k-mesh is 2×2 shifted for structures and 3×3 shifted for energies, which are extrapolated from a Gaussian smearing of 0.2 eV. Each energy had a search for lower electronic states. rev-vdW-DF2's also tested for a magnet, and the other methods have spin only where it found one. Reactants and products are each at their lowest found, and apart, from runs that aren't among those timed here. For a metal complex that any cycle doses, a whole silane, H2, O2, O3 and N2O, that is only among the forms in which it lands from the gas.", "search": "The learned potential PET-MAD began 36 scans and 80 guesses with the bonds half made, and refined the lowest.", "known_errors": ["Against 9 binding energies of H, O and small molecules on Ru, Rh and Ir, derived from measurements, the mean absolute error was 0.33 eV (29% of the mean size) in rev-vdW-DF2, 0.49 (43%) in r²SCAN+rVV10, 0.33 (29%) in optB88-vdW and 0.29 (25%) in RPBE. In rev-vdW-DF2, all of them were too strong. RPBE's error is mostly that of NH₃ and two alkanes, which it binds too weakly or not at all. In rev-vdW-DF2, 7 differences between them of over 0.2 eV (0.61 on average) were 25% off, and 100% had the right sign. So rev-vdW-DF2 missed our pass mark (0.2 eV and 25%, with differences under 50% off and 85% right in sign). Trends between faces are barely tested. No measured case had a halogen, a precursor or a large ligand, or was on Mo or a compound.", "In all 26 whole reactions that were checked against tabulated enthalpies (of metal halides, carbonyls and RuO₄), all four methods put the way from the gaseous precursor to the film too far uphill, by a mean 1.6 to 1.9 eV a molecule (47% to 57% of the mean size). Their spread doesn't show this error, and how it's shared among the steps is unknown.", "A random 162 steps were searched again on PET-MAD alone, about three times as hard and from another seed. In rev-vdW-DF2 its top was over 0.1 eV lower (about 14% of a typical barrier) in 24, and that much higher in 11. Only 10 of the lower ones were converged saddles that lead to the products, and those were at most 0.5 eV lower.", "As a test of the program alone, VASP made r²SCAN+rVV10 single points on the same structures for 1099 steps of smaller fragments without spin. Its barriers differed from our DFT code's by a mean 0.004 eV (0.6% of their mean size), and by at most 0.03."], "outcome": "Its barrier is unknown, which doesn't show that the step is slow. The search with the potential found no path from these reactants to these products.", "reaction_energy_eV": {"rev-vdW-DF2": 0.5, "r²SCAN+rVV10": 1.27, "optB88-vdW": 0.63, "RPBE": 0.4, "range": "0.87 eV, 124% of their mean size (0.77 eV without RPBE)", "signs": "agree"}, "notes": ["Whatever has over nine atoms other than H is in a wider cell than the rest. Each energy is taken against its own cell's clean slab."], "run_times": ["a search for a fragment's poses with the learned potential PET-MAD (171 atoms): 2,163 s on 16 vCPUs (Intel Xeon).", "a search for a step's saddles with the learned potential PET-MAD (172 atoms): 6,660 s on 16 vCPUs (Intel Xeon)."]}